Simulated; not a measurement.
{"formula": "C14H14S2", "space_group": "P2_1", "property": "spin–orbit splittings at the band edges", "method": {"name": "r²SCAN with spin–orbit coupling", "program": "dft", "known_error": "In our tests on 11 semiconductors with no atom heavier than tellurium, r²SCAN's split-off energies were typically 5% under the measured ones (in Carrier and Wei, arXiv:cond-mat/0403409), while its gaps are usually too narrow, and its spin splittings have had only one test against measurement (Sakano et al., arXiv:1205.3005)."}, "notes": ["The bands, and so the gap, were made self-consistent with spin–orbit coupling, with no atom moved.", "Coordinates of k are in the reciprocal axes of the conventional cell.", "The remaining notes are on the crystal's structure and ground state.", "In a crystal of molecules, the gap in r²SCAN+rVV10 was typically 35 to 45% narrower than by G₀W₀ in our tests."], "structure": {"cell": {"a": 7.353, "b": 5.654, "c": 14.558, "beta": 93.32}, "sites": [["C", "2a", 0.0186, 0, 0.4156], ["C", "2a", 0.0316, 0.0735, 0.6768], ["C", "2a", 0.1368, 0.6299, 0.3662], ["C", "2a", 0.1504, 0.4461, 0.6263], ["C", "2a", 0.1359, 0.0808, 0.1777], ["C", "2a", 0.1652, 0.844, 0.4123], ["C", "2a", 0.1753, 0.2322, 0.6734], ["C", "2a", 0.167, 0.1988, 0.0132], ["C", "2a", 0.1976, 0.0324, 0.0833], ["C", "2a", 0.2205, 0.1574, 0.9248], ["C", "2a", 0.2842, 0.8214, 0.0621], ["C", "2a", 0.3095, 0.9474, 0.9056], ["C", "2a", 0.3465, 0.9104, 0.4571], ["C", "2a", 0.341, 0.778, 0.9743], ["H", "2a", 0.037, 0.1667, 0.4518], ["H", "2a", -0.0077, 0.1325, 0.1747], ["H", "2a", 0.0511, 0.907, 0.7127], ["H", "2a", 0.0978, 0.3629, 0.0278], ["H", "2a", 0.1528, 0.9265, 0.2222], ["H", "2a", 0.1953, 0.2891, 0.8714], ["H", "2a", 0.2134, 0.2269, 0.21], ["H", "2a", 0.2485, 0.5049, 0.3632], ["H", "2a", 0.262, 0.5711, 0.6234], ["H", "2a", 0.3087, 0.688, 0.1151], ["H", "2a", 0.3336, 0.9631, 0.5288], ["H", "2a", 0.4038, 0.062, 0.4219], ["H", "2a", 0.4114, 0.6147, 0.9598], ["H", "2a", 0.4438, 0.7658, 0.455], ["S", "2a", 0.3876, 0.8745, 0.7955], ["S", "2a", 0.3971, 0.1839, 0.7262]], "relaxed_in": "r²SCAN+rVV10", "starting_structure": "a measured one from the Crystallography Open Database"}, "values": {"r²SCAN_gap_without_the_coupling_eV": 3.79, "r²SCAN_gap_with_the_coupling_eV": 3.79, "valence_top_at": "near k = (0.5, 0.46, −0.46)", "conduction_bottom_at": "near k = (0.48, 0.4, −0.04)", "valence_spin_splitting_meV": 1, "conduction_spin_splitting_meV": 1}, "ground_state": {"method": "r²SCAN+rVV10", "program": "dft", "energy_above_hull_meV_per_atom": 123, "magnetic_order": "none"}, "notes_on_the_results": {"notes": ["Without the coupling, neither edge is a threefold level that lies clear of the other bands, so no split-off energy is given.", "Spins at the valence edge: the band's two branches lie within 1 meV of each other. At the zone-boundary point k = (0.5, 0.5, −0.5) the level is fourfold, or nearly, so no one linear coefficient describes it.", "Spins at the conduction edge: the band's two branches lie 1.1 meV apart. The edge lies 0.119 Å⁻¹ from the zone-boundary point k = (0.5, 0.5, 0), where time reversal makes them meet, and 24 meV lower than the band there. That is more than the splitting, so the edge has been moved by something else, and no linear coefficient describes it.", "The remaining notes are on the crystal's structure and ground state.", "Its volume ends 6% smaller than in the measured structure from which it began. The calculation leaves out thermal and zero-point expansion."]}, "run_times": {"this_property": ["r²SCAN single point, 2 runs (60 atoms): 11 s (18 k-points) and 19 s (64 k-points) on 16 vCPUs (AMD EPYC).", "r²SCAN single point with band energies, 2 runs (60 atoms, 18 k-points): 25 s (bands at 42 k-points) and 35 s (bands at 44 k-points) on 16 vCPUs.", "r²SCAN+SOC single point with band energies (60 atoms, 18 k-points, with a search for the band edges over many further k-points): 2.5 min on 16 vCPUs (Intel Xeon).", "Together these used 63 vCPU-minutes."]}}